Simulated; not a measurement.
{"formula": "Hf3Au4Si2", "space_group": "P-62m", "property": "band gap", "method": {"name": "HSE06, without phonons or spin–orbit coupling", "program": "dft", "known_error": "In our tests HSE06 closed several narrow gaps, of up to 0.3 eV, and an optical one of 0.75 eV. A zero can also be false where the real crystal has a lower symmetry."}, "values": {"band_gap_eV": 0.0, "band_gap_with_spin_orbit_eV": null}, "structure": {"cell": {"a": 6.73, "c": 4.066}, "sites": [["Hf", "3f", 0.4132, 0, 0], ["Au", "1a", 0, 0, 0], ["Au", "3g", 0.7217, 0, 0.5], ["Si", "2d", "1/3", "2/3", 0.5]], "relaxed_in": "r²SCAN", "starting_structure": "a guess, made by putting other elements into another crystal's structure, and relaxing or resizing it with learned potentials"}, "ground_state": {"method": "r²SCAN", "program": "dft", "energy_above_hull_meV_per_atom": 52, "band_gap_eV": 0.0, "band_gap_with_spin_orbit_eV": 0.0, "magnetic_order": "none"}, "notes_on_the_results": {"notes": ["HSE06 with spin–orbit coupling wasn't run, since so plain a metal would have no gap with it either."]}, "run_times": {"this_property": ["HSE06 single point with band energies (9 atoms, 112 k-points, bands at 7 k-points): 41 s on 16 vCPUs (AMD EPYC)."]}}